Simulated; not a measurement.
{"formula": "BiB3O6", "space_group": "P2_1/c", "property": "point defect", "of": {"defect": "Bi vacancy"}, "method": {"name": "HSE06 supercell at one k-point, with the atoms held where r²SCAN left them after a search in PBEsol, and corrected for its size", "program": "VASP 6.6.1, with our DFT code for the band gap and the permittivities, and pydefect 0.10.1 for the correction", "known_error": "This sort of defect wasn't checked systematically, but donors' levels deeper than 0.1 eV were 0.3 eV from measured ones on average, and anion vacancies' 0.5 eV; it binds localised holes less deeply than our study in r²SCAN, by up to 2 eV in the widest gaps."}, "notes": ["Charges from +3 to −3 were calculated, in a supercell of 120 atoms whose images lie 8.5 Å apart. There, at one mean-value k-point, away from Γ, VASP relaxed 68 defect structures with PBEsol, and then, with r²SCAN, the best at each charge that the defect held. A relaxation stops, often at its first step in the second functional, once it is predicted to gain under 4 meV more in the first or 8 meV in the second, and that gain is counted. One that runs out of steps may have up to 50 meV left. The size correction (after Kumagai and Oba) uses a static permittivity of 11 to 26 by axis.", "At a charge of −1 or above, the vacancy's holes can bond the anions around it in many ways. So further starting structures brought those anions together, or moved one towards the empty site. The most promising new structures, if any, were also relaxed in r²SCAN, and count where it finds them clearly lower. A still lower one isn't ruled out.", "Each charge's spin was chosen at a k-point that splits degenerate levels, and in PBEsol unless another came close there, so a higher one may be the true one. Only the nearest neighbours are listed, so longer bonds may be left out.", "In such a compound of Bi, HSE06's gap may be too wide as well as too narrow, and the levels' depths err with it.", "The remaining notes are on the crystal's structure and ground state.", "With spin–orbit coupling a gap in r²SCAN is usually too narrow, so it needn't be nearer the real one than the gap without."], "caution": "Some of these results are doubtful; see the notes after them.", "structure": {"cell": {"a": 4.263, "b": 11.713, "c": 7.278, "beta": 91.02}, "sites": [["Bi", "4e", 0.1609, 0.1149, 0.3695], ["B", "4e", 0.2, 0.0926, 0.8687], ["B", "4e", 0.3105, 0.6253, 0.4348], ["B", "4e", 0.319, 0.6614, 0.7941], ["O", "4e", 0.1481, 0.6266, 0.6173], ["O", "4e", 0.1929, 0.5296, 0.3215], ["O", "4e", 0.2117, 0.7223, 0.3246], ["O", "4e", 0.2288, 0.5795, 0.9389], ["O", "4e", 0.3441, 0.1581, 0.7258], ["O", "4e", 0.3559, 0.1162, 0.0411]], "relaxed_in": "r²SCAN", "starting_structure": "a calculated one from the Materials Project"}, "values": {"host_band_gap_eV": 4.93, "stable_charges": null, "transition_levels": [{"charges": "+1/-3", "above_valence_band_eV": null, "below_conduction_band_eV": null}]}, "ground_state": {"method": "r²SCAN", "program": "our DFT code", "energy_above_hull_meV_per_atom": 0, "magnetic_order": "none"}, "notes_on_the_results": {"notes": ["VASP then ran HSE06 on four of the defect's structures and on the perfect cell, with the atoms held. Those are the states that were stable in r²SCAN or might become so, and the hybrid hasn't tested any other charge. The valence-band top is the perfect cell's highest level, moved by r²SCAN's step from its k-point to the true top, and the gap of 4.9 eV is HSE06's by our DFT code. These values leave out spin–orbit coupling, which narrows the ground state's gap by 0.54 eV.", "As the Fermi level rises through the gap, the defect's charge seems to go from +1 to −3. (+1/−3) isn't settled: at a charge of −1, a further hole may well be held like the one before it, but this method can't show by how much. The charge of +1 may not be stable at all, since the state at a charge of −1 may lie lower.", "Counting from the valence-band top, the study from r²SCAN's energies, in the same gap, has (+1/−2) unsettled at 1.45 eV; (−2/−3) at 1.96 eV. That study's energy at a charge of −2 isn't plain r²SCAN's, whose self-interaction tends to spread a carrier. The trapped hole's energy is taken from its orbital, as calculated in the same structure without that carrier. Not all of that study's levels are settled.", "At a charge of −3, its 5 nearest O (at first 2.23 to 2.54 Å away) move by up to 0.4 Å outwards. At a charge of +1, with two unpaired electrons and 97% of the atoms' spin on two O, one O atom nearby moves 2.3 Å, into the empty site, and then has 1 O at 1.23 Å.", "At a charge of +1, HSE06 leaves a force of 1.5 eV/Å, net of any in the perfect cell, on an atom, so that state might gain up to some tenths of an eV by relaxing. With self-interaction taken out, the study in r²SCAN traps a hole 1.96 eV from the valence-band top, at a charge of −2. Methods can differ by half an eV or more on such a carrier, even on one structure.", "These further numbers aren't settled. By HSE06's own states, at +1, 0, −2 and −3, (+1/−3) lies 1.63 eV above the valence-band top.", "Another form of this crystal is 4 meV per atom lower, so this one may be unstable to a distortion that this supercell can't hold.", "The remaining notes are on the crystal's structure and ground state.", "Without spin–orbit coupling, a wide gap in r²SCAN of an oxide of Bi is typically within about 10% of the measured edge of absorption."]}, "run_times": {"this_property": ["Our DFT code, r²SCAN single point (40 atoms, 24 k-points): 19 s on 4 vCPUs (AMD EPYC).", "Our DFT code, HSE06 single point with band energies (40 atoms, 20 k-points, bands at 4 k-points): 2.9 min on 16 vCPUs (AMD EPYC).", "Our DFT code, r²SCAN single point with band energies (40 atoms, 56 k-points, bands at 4 k-points): 15 s on 16 vCPUs (AMD EPYC).", "Our DFT code, r²SCAN DFPT Γ-point phonons, permittivity and Born charges with their ground state (40 atoms, 24 k-points, further k-points of its own for the field's response): 87 s on 16 vCPUs (AMD EPYC).", "pydefect, finite-size charge corrections, 88 runs: 2 to 9 s each on 4 vCPUs, summing to 4.3 min.", "Its runs, timed or not, include those on the perfect crystal, and the semilocal search for the defect's structures."]}}